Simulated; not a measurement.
{"formula": "Lu0.9Bi0.1VO4", "space_group": "I4_1/a", "property": "random alloy", "of": {"alloy": "Lu1-xBixVO4", "x": 0.1}, "method": {"name": "r²SCAN on a special quasirandom cell of 120 atoms, at 0 K and without the entropy of mixing; the gap is HSE06's without spin–orbit coupling, self-consistent on one k-point, plus what a dense mesh adds in the end members, and with degenerate band edges averaged", "program": "The DFT code, and icet 4.0 for the arrangement", "known_error": "In our tests on 25 oxides of early transition metals to which it gave 2 to 4 eV, HSE06 missed the measured gap, mostly an edge of absorption, by 0.4 eV on average, and was usually too wide."}, "notes": ["In our tests two codes' mixing energies differed by up to 1.3 meV per atom, which here would be 0.09 eV in the interaction parameter.", "The cell holds only 2 Bi atoms, so it is a rough stand-in for a random alloy.", "The distances are means over each shared site's 8 nearest atoms.", "The formation energy is relative to rhombohedral Bi, hcp Lu (ferromagnetic in r²SCAN, unlike the real metal; the moments lower that metal by about 25 meV per Lu atom), bcc V and O₂ molecules.", "Coordinates of k are in the reciprocal axes of the conventional cell."], "values": {"band_gap_eV": 3.76, "band_gap_with_spin_orbit_eV": 3.73, "gap_type": null, "bowing_at_this_x_eV": null, "end_members_gaps_in_this_structure_eV": {"LuVO4": 4.18, "BiVO4": 3.29}, "mixing_energy_meV_per_atom": 2.4, "interaction_parameter_eV_per_shared_site": 0.163, "formation_energy_eV_per_atom": -3.114, "density_g_per_cm3": 7.09, "volume_Å3_per_atom": 11.45, "volume_above_vegards_law_percent": 0.0, "mean_nearest_neighbour_distances_Å": {"Lu–O": 2.32, "Bi–O": 2.42}}, "structure": {"origin_choice": 2, "cell": {"a": 4.984, "c": 11.057}, "sites": [[{"Lu": 0.9, "Bi": 0.1}, "4a", 0, 0.25, 0.125], ["V", "4b", 0, 0.25, 0.625], ["O", "16f", 0.1491, 0.0053, 0.2941]], "relaxed_in": "r²SCAN", "starting_structure": "one between the relaxed LuVO4 and BiVO4, both begun in the structure of LuVO4, which is a calculated one from the Materials Project"}, "ground_state": {"method": "r²SCAN", "program": "dft", "energy_above_hull_meV_per_atom": 21}, "notes_on_the_results": {"notes": ["The valence top has only 13% of its weight near k = (0.32, 0.35, 0). So the gap is neither direct nor indirect, and may be that of an impurity level within LuVO4's gap.", "The gap with spin–orbit coupling is HSE06's, less the 0.03 eV that the coupling takes from r²SCAN's gap in this cell.", "The bowing has no value, since a band edge is unlike the end members'. Taken as they stand, the gaps would give 7.38 eV.", "That figure is of the gap from near k = (0.32, 0.35, 0) to Γ, which is 4.52 eV in LuVO4 and 3.55 in BiVO4.", "Among measured and predicted phases the hull is of LuVO4 (I4_1/amd) and BiVO4 (I4_1/a), and lies 19 meV per atom below the end members in this structure, from which the mixing energy is taken.", "The structure is the supercell's average, in LuVO4's symmetry, and the atoms lie up to 0.10 Å from its sites. A learned potential took the relaxation's first steps, and DFT finished it."]}, "run_times": {"this_property": ["r²SCAN single point, 2 runs (12 atoms): 8 s (288 k-points) and 9 s (75 k-points, spin-polarised) on 4 vCPUs.", "r²SCAN relaxation (12 atoms, 75 k-points, 6 steps): 7 s on 4 vCPUs (AMD EPYC).", "r²SCAN single point with band energies, 2 runs (12 atoms, 75 k-points): 4 s (bands at 3 k-points) and 7 s (bands at 80 k-points) on 4 vCPUs (AMD EPYC).", "The learned potential PET-OMat, first guess at the structure, which DFT may not use (12 atoms): 9 s on 4 vCPUs (Intel Xeon).", "r²SCAN single point, 5 runs (12 atoms): from 9 s (75 k-points, spin-polarised) to 12 s (256 k-points) on 4 vCPUs (Intel Xeon), summing to 52 s.", "r²SCAN relaxation, 3 runs (12 atoms): from 7 s (36 k-points, 2 steps) to 13 s (75 k-points, 7 steps) on 4 vCPUs (Intel Xeon), summing to 31 s.", "r²SCAN relaxation (120 atoms, 2×2×2 k-mesh, 5 steps): 3.1 min on 16 vCPUs (Intel Xeon).", "r²SCAN single point with band energies, 5 runs (12 atoms): from 5 s (10 k-points, bands at 5 k-points) to 12 s (75 k-points, bands at 60 k-points) on 4 vCPUs (Intel Xeon), summing to 45 s.", "r²SCAN single point with band energies (120 atoms, 1 k-point, bands at 9 k-points): 1.9 min on 16 vCPUs (Intel Xeon).", "The learned potential PET-MAD, relaxations of the shaken end members, with the choice of their supercell (120 atoms): 59 s on 4 vCPUs (AMD EPYC).", "HSE06 single point with band energies, 4 runs (12 atoms, bands at 5 k-points): from 19 s (75 k-points) to 29 s (10 k-points) on 16 vCPUs (Intel Xeon), summing to 1.7 min.", "icet and the learned potential PET-MAD, search for a special quasirandom structure, and its relaxation to start DFT from (120 atoms): 38 s on 4 vCPUs (Intel Xeon).", "r²SCAN+SOC single point with band energies, 2 runs (12 atoms, 10 k-points, bands at 5 k-points): 12 to 14 s each on 4 vCPUs (Intel Xeon).", "r²SCAN+SOC single point with band energies (120 atoms, 1 k-point, bands at 2 k-points): 2.5 min on 16 vCPUs (Intel Xeon).", "HSE06 single point with unfolded bands (120 atoms, 1 k-point, bands at 3 k-points): 95 min on 16 vCPUs (Intel Xeon).", "Together these used 28 vCPU-hours.", "Its runs, timed or not, include those on its pure end members."]}}